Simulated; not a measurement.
{"formula": "Ti5GaAs2", "space_group": "I4/mcm", "property": "electric field gradients and quadrupole couplings", "method": {"name": "r²SCAN", "program": "dft", "known_error": "In our tests on 74 crystals, 83 quadrupole couplings of various elements lay typically 10% from the measured ones, and within 25% four times in five, though small ones can be far off."}, "notes": ["The gradients are for atoms at rest. Vzz is the tensor's principal value of largest size. A coupling is the size of eQVzz/h, for the isotope's tabulated quadrupole moment Q (Stone, IAEA, INDC(NDS)-0833, 2021). A site's number counts its element's sites in the structure's order."], "caution": "Some of these results are doubtful; see the notes after them.", "structure": {"cell": {"a": 9.945, "c": 5.077}, "sites": [["Ti", "4b", 0, 0.5, 0.25], ["Ti", "16k", 0.0792, 0.2217, 0], ["Ga", "4a", 0, 0, 0.25], ["As", "8h", 0.1609, 0.6609, 0]], "relaxed_in": "r²SCAN", "starting_structure": "a guess, made by putting other elements into another crystal's structure, and relaxing or resizing it with learned potentials"}, "values": {"sites": {"Ti1": {"Vzz_1e21_V_per_m2": -1.44, "asymmetry": 0.0, "isotope": "49Ti", "quadrupole_coupling_size_MHz": 8.61, "highest_NQR_line_MHz": 1.85}, "Ti2": {"Vzz_1e21_V_per_m2": -2.77, "asymmetry": 0.28, "isotope": "49Ti", "quadrupole_coupling_size_MHz": 16.5, "highest_NQR_line_MHz": 3.52}, "Ga": {"Vzz_1e21_V_per_m2": 4.59, "asymmetry": 0.0, "isotope": "69Ga", "quadrupole_coupling_size_MHz": 19.0, "highest_NQR_line_MHz": 9.49}, "As": {"Vzz_1e21_V_per_m2": 8.4, "asymmetry": 0.91, "Vzz_axis": "along c", "isotope": "75As", "quadrupole_coupling_size_MHz": 63.2, "highest_NQR_line_MHz": 35.7}}}, "ground_state": {"method": "r²SCAN", "program": "dft", "energy_above_hull_meV_per_atom": 0, "magnetic_order": "none"}, "notes_on_the_results": {"notes": ["By Löwdin's projections, As's p orbital along the axis of Vzz holds 1.29 electrons, and the two across it 1.34 each on average. These counts move charge from anions to cations, so they compare only between sites with like neighbours, and to about 0.03 electron. In our tests an imbalance of under 0.2 electron followed the gradient poorly.", "At Ti1, Ti2 and Ga, a coarser mesh of k-points may change the gradient by up to a quarter, or by 0.04 × 10²¹ V/m² where it is small.", "Where the asymmetry is near 1, Vzz's sign and axis say little."]}, "run_times": {"this_property": ["r²SCAN single point with electric field gradients (16 atoms, 1,029 k-points): 22 s on 16 vCPUs (AMD EPYC).", "r²SCAN single point with electric field gradients (16 atoms, 360 k-points): 39 s on 4 vCPUs (Intel Xeon).", "r²SCAN single point (16 atoms, 360 k-points): 63 s on 4 vCPUs (Intel Xeon).", "Together these used 13 vCPU-minutes."]}}